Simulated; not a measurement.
{"formula": "C30H41KO6Si", "space_group": "R3m", "property": "spin–orbit splittings at the band edges", "method": {"name": "r²SCAN with spin–orbit coupling", "program": "dft", "known_error": "In our tests on 11 semiconductors with no atom heavier than tellurium, r²SCAN's split-off energies were typically 5% under the measured ones (in Carrier and Wei, arXiv:cond-mat/0403409), while its gaps are usually too narrow, and its spin splittings have had only one test against measurement (Sakano et al., arXiv:1205.3005)."}, "notes": ["The bands, and so the gap, were made self-consistent with spin–orbit coupling, with no atom moved.", "Coordinates of k are in the reciprocal axes of the conventional cell.", "The remaining notes are on the crystal's structure and ground state.", "In a crystal of molecules, the gap in r²SCAN+rVV10 was typically 35 to 45% narrower than by G₀W₀ in our tests."], "structure": {"cell": {"a": 14.141, "c": 13.601}, "sites": [["K", "3a", 0, 0, 0.0002], ["H", "3a", 0, 0, 0.1959], ["H", "3a", 0, 0, 0.4301], ["H", "9b", 0.0848, 0.9152, 0.1541], ["H", "9b", 0.0891, 0.9109, 0.4679], ["H", "9b", 0.1854, 0.8146, 0.1476], ["H", "9b", 0.1905, 0.8095, 0.463], ["H", "9b", 0.2388, 0.7612, 0.3026], ["H", "18c", 0.0299, 0.4339, 0.2978], ["H", "18c", 0.0499, 0.2717, 0.8641], ["H", "18c", 0.0982, 0.3655, 0.9643], ["H", "18c", 0.1063, 0.3896, 0.7366], ["Si", "3a", 0, 0, 0.314], ["C", "9b", 0.0791, 0.9209, 0.3113], ["C", "9b", 0.1077, 0.8923, 0.2223], ["C", "9b", 0.1103, 0.8897, 0.3976], ["C", "9b", 0.1645, 0.8355, 0.2181], ["C", "9b", 0.1672, 0.8328, 0.3951], ["C", "9b", 0.1945, 0.8055, 0.3051], ["C", "18c", 0.0561, 0.2786, 0.9447], ["C", "18c", 0.1112, 0.3886, 0.656], ["O", "9b", 0.1139, 0.8861, 0.9807], ["O", "9b", 0.2223, 0.7777, 0.6257]], "relaxed_in": "r²SCAN+rVV10", "starting_structure": "a measured one from the Crystallography Open Database"}, "values": {"r²SCAN_gap_without_the_coupling_eV": 3.07, "r²SCAN_gap_with_the_coupling_eV": 3.07, "valence_top_at": "zone-boundary point k = (0, 1, 0.5)", "conduction_bottom_at": "zone-boundary point k = (0.5, 0, 0.5)", "valence_spin_splitting_meV": 0, "valence_spin_splitting_coefficient_α_eV_Å": "under 0.05", "conduction_spin_splitting_meV": 0, "conduction_spin_splitting_coefficient_α_eV_Å": "under 0.05"}, "ground_state": {"method": "r²SCAN+rVV10", "program": "dft", "energy_above_hull_meV_per_atom": 255, "magnetic_order": "none"}, "notes_on_the_results": {"notes": ["Without the coupling, neither edge is a threefold level that lies clear of the other bands, so no split-off energy is given.", "Spins at the valence edge: the band's two branches lie within 1 meV of each other. Near the zone-boundary point k = (0, 1, 0.5) they have no splitting that is linear in k, or one with a coefficient under 0.05 eV Å.", "Spins at the conduction edge: the band's two branches lie within 1 meV of each other. Near the zone-boundary point k = (0.5, 0, 0.5) they have no splitting that is linear in k, or one with a coefficient under 0.05 eV Å."]}, "run_times": {"this_property": ["r²SCAN single point, 2 runs (79 atoms): 11 s (3×3×3 k-mesh) and 19 s (54 k-points) on 16 vCPUs (AMD EPYC).", "r²SCAN single point with band energies, 2 runs (79 atoms, 3×3×3 k-mesh): 27 s (bands at 28 k-points) and 49 s (bands at 47 k-points) on 16 vCPUs (AMD EPYC).", "r²SCAN+SOC single point with band energies (79 atoms, 3×3×3 k-mesh, with a search for the band edges over many further k-points): 1.8 min on 16 vCPUs (AMD EPYC).", "Together these used 57 vCPU-minutes."]}}